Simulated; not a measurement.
{"formula": "SrMn2C2", "space_group": "I4/mmm", "property": "magnetic ground state among collinear orders", "method": {"name": "r²SCAN", "program": "dft", "known_error": "On metals of V to Ni other than oxides and halides in our tests, it told rightly whether a magnet has a net moment or is an antiferromagnet in 82 of 96, made strong magnets' net moments 14% too large on average, and gave moments to 13 of 22 that have no magnetic order. Its competing phases and elements may have used any of our builds. Put on one zero, their energies agreed within 0.13 meV per atom in nine of ten, but about one magnetic run in fifty ended in another state."}, "notes": ["The moments are spins alone, and a site's is that within a sphere whose radius is about 0.4 of its atom's shortest bond.", "Plain r²SCAN's moments in the antiferromagnetic metals that we tested were about right where the measured ones are large, but 1 to 2 μB too high where those are about 2 μB or less. Plain r²SCAN also gives moments, small or large, to many metals that have no magnetic order."], "caution": "Some of these results are doubtful; see the notes after them.", "structure": {"cell": {"a": 3.473, "c": 11.144}, "sites": [["Sr", "2a", 0, 0, 0], ["Mn", "4d", 0, 0.5, 0.25], ["C", "4e", 0, 0, 0.337]], "relaxed_in": "r²SCAN", "starting_structure": "a calculated one from the Alexandria database"}, "values": {"magnetic_order": "antiferromagnetic", "kind_of_order_is_decided_in_this_method": true, "net_moment_μB_per_formula_unit": 0.0, "site_moments_μB": {"Mn": [1.96, -1.96], "C": [0.15, -0.15]}, "list_of_orders": [{"order": "the ground state's order (spins opposed in none of the Mn–Mn pairs at 2.46 Å and all at 5.57 Å)", "energy_meV_per_magnetic_atom": -11.0}, {"order": "spins opposed in none of the Mn–Mn pairs at 2.46 Å and half at 5.57 Å", "energy_meV_per_magnetic_atom": -4.5}, {"order": "parallel spins", "energy_meV_per_magnetic_atom": 0}, {"order": "spins opposed in all of the Mn–Mn pairs at 2.46 Å and none at 5.57 Å", "energy_meV_per_magnetic_atom": 121}]}, "ground_state": {"method": "r²SCAN", "program": "dft", "energy_above_hull_meV_per_atom": 46}, "notes_on_the_results": {"notes": ["By their coarse meshes of k-points, the list's energies can be several meV off.", "Spins are parallel out to 5.49 Å, and opposed in all of the Mn–Mn pairs at 5.57 Å and in all at 6.09 Å. The spins form alternating (001) layers, 5.6 Å apart.", "This is the lowest state found from 16 collinear starts. The list's distances and energies, per Mn, are from rougher runs with fewer k-points, on the structure relaxed from parallel spins. With the two compared states relaxed and with the full k-points, this state lies 11.6 meV per Mn below parallel spins. The list leaves out further states, from +137 up."]}}